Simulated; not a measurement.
{"formula": "Ti6MnTe2", "space_group": "P-62m", "property": "orbital make-up of the electronic states", "method": {"name": "r²SCAN, with Löwdin's projections of the states", "program": "our DFT code", "known_error": "In our tests on 61 crystals, our DFT code and VASP agreed within 0.05 eV on a centre and 1 point on a share nine times in ten, but another choice of orbitals often changes a share by 10 to 60% of itself, and typically moves a centre by 0.1 eV, or by 0.3 for an early metal's d and 0.7 for a metal's p."}, "notes": ["Our DFT code projects the states on free atoms' orbitals, made orthogonal by Löwdin's method, and our own script averages over energy, so counts and shares are approximate.", "A shell's centre is the mean energy of the middle 80% of its filled states, over all its element's atoms, and its marks are the means around their 10% and 90% points. Its count includes its share of the bonds, so a formally empty shell has one too.", "Energies are from the Fermi level, and states are counted down to −12 eV, or −17 for Ti 3d, Te 5s and Te 5p. A shell may have gaps between its marks, so its centre is a mean and needn't be a level. Weight in a distant band can pull a mark far out, and the centre too.", "Densities of states are of both spins, and are converged to about 5%, except beside narrow peaks and in dips. Those at the Fermi level are averaged over about 0.1 eV, so beside a steep edge they take in its tail.", "The rest of the states lies in shells that aren't named, such as most elements' outer s, or in no orbital, as between the atoms. Most metals' empty p shells aren't projected on, so their neighbours' counts and shares take in part of that weight.", "These states are calculated without spin–orbit coupling, which would split Te 5p.", "The remaining notes are on the crystal's structure and ground state.", "r²SCAN can give a metal moments that are too large, or that the real one lacks, and can choose the wrong order."], "values": {"filled_shells": {"Ti 3d": {"electrons_per_atom": 3.1, "centre_eV": -1.54, "lower_mark_eV": -4.5, "upper_mark_eV": -0.3}, "Mn 3d": {"electrons_per_atom": 5.8, "centre_eV": -2.31, "lower_mark_eV": -3.0, "upper_mark_eV": -0.8}, "Te 5s": {"electrons_per_atom": 1.6, "centre_eV": -13.33, "lower_mark_eV": -14.0, "upper_mark_eV": -10.9}, "Te 5p": {"electrons_per_atom": 4.4, "centre_eV": -5.25, "lower_mark_eV": -6.7, "upper_mark_eV": -2.9}}, "states_at_the_fermi_level_per_eV_per_atom": 0.68, "mean_states_per_eV_per_atom_in_ranges_from_the_fermi_level": {"−1.5 to 0 eV": 0.98, "−0.3 to 0 eV": 0.83, "0 to 0.3 eV": 0.64, "0 to 1.5 eV": 1.17}, "shares_at_the_fermi_level_percent": {"Ti 3d": 83, "Mn 3d": 9, "Te 5p": 1, "the rest": 7}, "states_at_the_fermi_level_per_eV_per_atom_of_its_element": {"Ti 3d": 0.84, "Mn 3d": 0.52, "Te 5s": 0.005, "Te 5p": 0.035}}, "structure": {"cell": {"a": 7.212, "c": 3.526}, "sites": [["Ti", "3f", 0.4001, 0, 0], ["Ti", "3g", 0.7618, 0, 0.5], ["Mn", "1a", 0, 0, 0], ["Te", "2d", "1/3", "2/3", 0.5]], "relaxed_in": "r²SCAN", "starting_structure": "a calculated one from the Open Quantum Materials Database"}, "ground_state": {"method": "r²SCAN", "program": "our DFT code", "energy_above_hull_meV_per_atom": 40, "magnetic_order": "ferromagnetic"}, "notes_on_the_results": {"notes": ["Within 1.5 eV of the Fermi level the density of states, per eV and atom and averaged over about 0.1 eV, is highest (1.65) at +1.05 eV. Within 1.5 eV of the Fermi level it is lowest (0.57) at +0.10 eV."]}, "run_times": {"this_property": ["Our DFT code, r²SCAN single point with density of states (9 atoms, 360 k-points, 2,299-point k-mesh for the density of states, spin-polarised): 67 s on 16 vCPUs (AMD EPYC)."]}}